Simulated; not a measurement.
{"formula": "Ta3VIr4", "space_group": "P2/m", "property": "optical response and colour of a metal", "method": {"name": "r²SCAN", "program": "dft", "known_error": "In our tests on 21 metals, its reflectance near 633 nm missed the measured one by 4 percentage points in the median, but by 19 to 28 in copper, TiN and AuAl₂, and in an earlier test by 38 in VN."}, "notes": ["The spectrum is that of independent particles, without local fields or spin–orbit coupling. The free electrons' damping isn't calculated, but taken as 0.1 eV. The transitions between bands are smeared by 0.1 eV, and their lifetimes, which would smooth peaks and dips, are left out.", "A reflectance is a flat surface's at normal incidence, and the colour is that of its mirror reflection in daylight. They and ε are means over polarisations. The film is free-standing and has that mean ε, and the sunlight is AM1.5G. The sphere is far smaller than the wavelength, and a value for a range is a mean over photon energy.", "The lowest plasmon is taken as the first energy at which ε₁ rises through zero with an ε₂ under 2, or under 5 if that zero is sharp. The strongest peak of energy loss can lie far higher. Over 8 eV ε₁ often grazes zero, so the plasmon can be many eV wide, and another zero could have counted. Its energy hasn't been tested against measurement."], "structure": {"cell": {"a": 4.752, "b": 2.85, "c": 9.3, "beta": 102.78}, "sites": [["Ta", "1a", 0, 0, 0], ["Ta", "2m", 0.2736, 0, 0.7393], ["V", "1g", 0.5, 0, 0.5], ["Ir", "1e", 0.5, 0.5, 0], ["Ir", "1f", 0, 0.5, 0.5], ["Ir", "2n", 0.2355, 0.5, 0.2527]], "relaxed_in": "r²SCAN", "starting_structure": "a calculated one from the Alexandria database"}, "values": {"unscreened_plasma_energy_of_free_electrons_eV": 6.04, "least_unscreened_plasma_energy_over_polarisations_eV": 4.57, "polarisation_of_plasmon_and_onset": "in the direction in which the crystal conducts best", "lowest_plasmon_eV": 14.39, "interband_onset_eV": null, "reflectance_percent": {"450 nm": 57, "550 nm": 52, "633 nm": 49, "650 nm": 48}, "permittivity_at_633_nm": {"ε1": 12, "ε2": 21}, "interband_ε2": {"0.5 eV": 64, "0.75 eV": 42, "1 eV": 32, "1.25 eV": 16, "1.5 eV": 14, "2 eV": 21, "3 eV": 27, "5 eV": 14}, "colour_CIELAB": {"L*": 77, "a*": -1, "b*": -5, "C*": 5}, "sunlight_absorbed_by_an_opaque_piece_percent": 39, "daylight_through_a_10_nm_film_percent": 17, "width_of_hyperbolic_range_eV": 0.0, "absorption_of_a_small_sphere_in_water_um2_per_um3": {"400 to 700 nm": 8.5, "700 to 1350 nm": 6.5}, "mean_interband_ε2_from_800_to_2500_nm": 31}, "ground_state": {"method": "r²SCAN", "program": "dft", "energy_above_hull_meV_per_atom": 36, "magnetic_order": "none"}, "notes_on_the_results": {"notes": ["The free electrons' plasma energy is 6.04 eV (6.8 along b, 6.5 at 38° from a and 4.6 at 25° from c). The plasmon is given for light polarised in the direction in which the crystal conducts best. That polarisation's ε₁ first rises through zero at 1.42 eV, but with an ε₂ of 12 that is too damped to count as a plasmon. The lowest zero that is sharp, or has little loss, is the plasmon at 14.39 eV.", "Up to 8 eV, the mean ε₂ of the transitions between bands has a local peak of 29 at 2.7 eV. For light polarised in the direction in which the crystal conducts best, the ε₂ of the transitions between bands is already over 1 at 0.3 eV, the lowest energy that is looked at, so no onset is given. A clear window, in which it stays under 1 just above the plasmon, is looked for only where the plasmon lies under 5 eV.", "At 633 nm, depending on the polarisation, the reflectance runs from 45 to 53%, a contrast of 8 points.", "Between 0.5 and 5 eV, a small sphere of it in water absorbs with its most prominent peak at 1.40 eV, where its cross-section for each volume is 11 μm² per μm³ and ε is −3.6 + 11i for the polarisation that absorbs most. By 5 eV that cross-section has risen further, to 40. The sphere's plasmon needs ε₁ near −3.5 and a small ε₂.", "From 2.73 eV to 4.72 eV, ε₁ is negative for one polarisation and positive for another, and that is the widest of several such stretches. But to count as hyperbolic it has to be larger in size than ε₂ in both, and no such range is 0.05 eV wide. Within that stretch it comes nearest at 3.04 eV, where ε is −5.2 + 29i along b and 3.8 + 21i at 43° from a."]}, "run_times": {"this_property": ["r²SCAN single point with independent-particle optics (8 atoms, 486 k-points, 142 bands, k·p interpolation between the k-points): 4.5 min on 4 vCPUs (AMD EPYC)."]}}